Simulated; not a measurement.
{"series": "A film of tetragonal (P4mm) PbTiO₃ (001), 17 cation planes thick, at −2% strain, between Pt(001) electrodes", "what_changes": "the film's endings", "about": "These values are gathered from the members' own records, and the series may have further members that aren't given here. A pair of members is compared in the methods that have both. The methods disagree on it if two put it in opposite orders, each by more than any stated margin, and it's otherwise too close to tell if one is within that margin. Signs are counted likewise. A percentage is null where the mean size is within the margin. Agreement between methods doesn't show that they're right.", "quantities": [{"quantity": "the electron barrier at the top electrode, with the polarisation pointing towards it, with HSE06's band edges, in eV", "methods_and_checks": ["Each is a shorted, periodic stack at 0 K, relaxed in r²SCAN+rVV10 in VASP from one domain, with interfaces that the learned potential PET-MAD proposed. The other methods are single points on that structure. The electrodes are strained onto the film, by amounts and in cells that can differ between members. An alloy is one ordered arrangement. A stack with an electrode of pure Fe, Co or Ni has collinear spin, and any other has no spin, even if it's magnetic. A barrier is the distance from the Fermi level to the film's band edge, extrapolated to its outermost cations along the straight line of the electrostatic potential at its middle's atoms, whose slope is the field. In a polar (001) fluorite that line is fitted with a tail from each face, which falls to 31% a plane, so its field is the one that the middle would have without the faces' distortions. The values with HSE06's edges are r²SCAN+rVV10's, moved by HSE06's shift of the edge in the film's bulk, so for one bulk their changes are r²SCAN+rVV10's own. These ideal interfaces miss our marks against measured ones, which are rough, oxidised and full of defects. Our 52 barriers with HSE06's edges are a mean of 0.6 eV (28%) off, counting three that we couldn't calculate as wholly wrong, and their changes between electrodes 0.47 eV (94%), with 71% of signs right. In GaN the Fermi level always came out too near the valence band, by up to 1.2 eV. In our own tests, HSE06 in the whole stack differed from its edges alone by a mean of 0.15 eV, and by up to 0.7 (25%). An electrode twice as thick moved two stacks' barriers by up to 0.07 eV (3%), and Quantum ESPRESSO matched VASP's PBEsol barriers to a mean of 0.01 eV (under 1%). Faces of nearly the same energy can have very different barriers, and the search can miss a lower one. Between HfO₂, Hf₀.₅Zr₀.₅O₂ and ZrO₂ on one electrode, beyond the usual shift between those films, 30% of the barriers differed by over 0.25 eV (14% of their mean), and the worst by 2.5 eV, which can reverse the change on switching. So such a difference may come from the face that was found, and not from the film or electrode."], "members": [{"member": "ending in PbO", "HSE06's edges on r²SCAN+rVV10's line-up": 1.45}, {"member": "ending in TiO₂", "HSE06's edges on r²SCAN+rVV10's line-up": 2.01}]}, {"quantity": "the electron barrier at the top electrode, with the polarisation pointing towards it, in eV", "methods_and_checks": ["Each is a shorted, periodic stack at 0 K, relaxed in r²SCAN+rVV10 in VASP from one domain, with interfaces that the learned potential PET-MAD proposed. The other methods are single points on that structure. The electrodes are strained onto the film, by amounts and in cells that can differ between members. An alloy is one ordered arrangement. A stack with an electrode of pure Fe, Co or Ni has collinear spin, and any other has no spin, even if it's magnetic. A barrier is the distance from the Fermi level to the film's band edge, extrapolated to its outermost cations along the straight line of the electrostatic potential at its middle's atoms, whose slope is the field. In a polar (001) fluorite that line is fitted with a tail from each face, which falls to 31% a plane, so its field is the one that the middle would have without the faces' distortions. These ideal interfaces miss our marks against measured ones, which are rough, oxidised and full of defects. Our 52 barriers with HSE06's edges are a mean of 0.6 eV (28%) off, counting three that we couldn't calculate as wholly wrong, and their changes between electrodes 0.47 eV (94%), with 71% of signs right. In GaN the Fermi level always came out too near the valence band, by up to 1.2 eV. In our own tests, HSE06 in the whole stack differed from its edges alone by a mean of 0.15 eV, and by up to 0.7 (25%). An electrode twice as thick moved two stacks' barriers by up to 0.07 eV (3%), and Quantum ESPRESSO matched VASP's PBEsol barriers to a mean of 0.01 eV (under 1%). Faces of nearly the same energy can have very different barriers, and the search can miss a lower one. Between HfO₂, Hf₀.₅Zr₀.₅O₂ and ZrO₂ on one electrode, beyond the usual shift between those films, 30% of the barriers differed by over 0.25 eV (14% of their mean), and the worst by 2.5 eV, which can reverse the change on switching. So such a difference may come from the face that was found, and not from the film or electrode."], "members": [{"member": "ending in PbO", "r²SCAN+rVV10": 0.9, "PBEsol": 0.73, "LDA": 0.65, "RPBE": 0.73, "TASK": 1.05}, {"member": "ending in TiO₂", "r²SCAN+rVV10": 1.46, "PBEsol": 1.21, "LDA": 1.16, "RPBE": 1.26, "TASK": 1.66}], "agreement": {"margin": 0.05, "all methods": {"on_each_member's_sign": {"agree": 2, "disagree": 0}, "on_each_pair's_order": {"agree": 1, "disagree": 0}}, "PBEsol against r²SCAN+rVV10": {"on_each_member's_sign": {"agree": 2, "disagree": 0}, "on_each_pair's_order": {"agree": 1, "disagree": 0}, "mean_difference": -0.21, "mean_absolute_difference_as_percent_of_the_mean_size": 17.8, "mean_absolute_difference_in_changes_between_members_as_percent_of_their_mean_size": 14.3}, "LDA against r²SCAN+rVV10": {"on_each_member's_sign": {"agree": 2, "disagree": 0}, "on_each_pair's_order": {"agree": 1, "disagree": 0}, "mean_difference": -0.275, "mean_absolute_difference_as_percent_of_the_mean_size": 23.3, "mean_absolute_difference_in_changes_between_members_as_percent_of_their_mean_size": 8.9}, "RPBE against r²SCAN+rVV10": {"on_each_member's_sign": {"agree": 2, "disagree": 0}, "on_each_pair's_order": {"agree": 1, "disagree": 0}, "mean_difference": -0.185, "mean_absolute_difference_as_percent_of_the_mean_size": 15.7, "mean_absolute_difference_in_changes_between_members_as_percent_of_their_mean_size": 5.4}, "TASK against r²SCAN+rVV10": {"on_each_member's_sign": {"agree": 2, "disagree": 0}, "on_each_pair's_order": {"agree": 1, "disagree": 0}, "mean_difference": 0.175, "mean_absolute_difference_as_percent_of_the_mean_size": 14.8, "mean_absolute_difference_in_changes_between_members_as_percent_of_their_mean_size": 8.9}}}, {"quantity": "the electron barrier at the top electrode, with the polarisation pointing away from it, with HSE06's band edges, in eV", "methods_and_checks": ["Each is a shorted, periodic stack at 0 K, relaxed in r²SCAN+rVV10 in VASP from one domain, with interfaces that the learned potential PET-MAD proposed. The other methods are single points on that structure. The electrodes are strained onto the film, by amounts and in cells that can differ between members. An alloy is one ordered arrangement. A stack with an electrode of pure Fe, Co or Ni has collinear spin, and any other has no spin, even if it's magnetic. A barrier is the distance from the Fermi level to the film's band edge, extrapolated to its outermost cations along the straight line of the electrostatic potential at its middle's atoms, whose slope is the field. In a polar (001) fluorite that line is fitted with a tail from each face, which falls to 31% a plane, so its field is the one that the middle would have without the faces' distortions. The values with HSE06's edges are r²SCAN+rVV10's, moved by HSE06's shift of the edge in the film's bulk, so for one bulk their changes are r²SCAN+rVV10's own. These ideal interfaces miss our marks against measured ones, which are rough, oxidised and full of defects. Our 52 barriers with HSE06's edges are a mean of 0.6 eV (28%) off, counting three that we couldn't calculate as wholly wrong, and their changes between electrodes 0.47 eV (94%), with 71% of signs right. In GaN the Fermi level always came out too near the valence band, by up to 1.2 eV. In our own tests, HSE06 in the whole stack differed from its edges alone by a mean of 0.15 eV, and by up to 0.7 (25%). An electrode twice as thick moved two stacks' barriers by up to 0.07 eV (3%), and Quantum ESPRESSO matched VASP's PBEsol barriers to a mean of 0.01 eV (under 1%). Faces of nearly the same energy can have very different barriers, and the search can miss a lower one. Between HfO₂, Hf₀.₅Zr₀.₅O₂ and ZrO₂ on one electrode, beyond the usual shift between those films, 30% of the barriers differed by over 0.25 eV (14% of their mean), and the worst by 2.5 eV, which can reverse the change on switching. So such a difference may come from the face that was found, and not from the film or electrode."], "members": [{"member": "ending in PbO", "HSE06's edges on r²SCAN+rVV10's line-up": 2.11}, {"member": "ending in TiO₂", "HSE06's edges on r²SCAN+rVV10's line-up": 1.79}]}, {"quantity": "the electron barrier at the top electrode, with the polarisation pointing away from it, in eV", "methods_and_checks": ["Each is a shorted, periodic stack at 0 K, relaxed in r²SCAN+rVV10 in VASP from one domain, with interfaces that the learned potential PET-MAD proposed. The other methods are single points on that structure. The electrodes are strained onto the film, by amounts and in cells that can differ between members. An alloy is one ordered arrangement. A stack with an electrode of pure Fe, Co or Ni has collinear spin, and any other has no spin, even if it's magnetic. A barrier is the distance from the Fermi level to the film's band edge, extrapolated to its outermost cations along the straight line of the electrostatic potential at its middle's atoms, whose slope is the field. In a polar (001) fluorite that line is fitted with a tail from each face, which falls to 31% a plane, so its field is the one that the middle would have without the faces' distortions. These ideal interfaces miss our marks against measured ones, which are rough, oxidised and full of defects. Our 52 barriers with HSE06's edges are a mean of 0.6 eV (28%) off, counting three that we couldn't calculate as wholly wrong, and their changes between electrodes 0.47 eV (94%), with 71% of signs right. In GaN the Fermi level always came out too near the valence band, by up to 1.2 eV. In our own tests, HSE06 in the whole stack differed from its edges alone by a mean of 0.15 eV, and by up to 0.7 (25%). An electrode twice as thick moved two stacks' barriers by up to 0.07 eV (3%), and Quantum ESPRESSO matched VASP's PBEsol barriers to a mean of 0.01 eV (under 1%). Faces of nearly the same energy can have very different barriers, and the search can miss a lower one. Between HfO₂, Hf₀.₅Zr₀.₅O₂ and ZrO₂ on one electrode, beyond the usual shift between those films, 30% of the barriers differed by over 0.25 eV (14% of their mean), and the worst by 2.5 eV, which can reverse the change on switching. So such a difference may come from the face that was found, and not from the film or electrode."], "members": [{"member": "ending in PbO", "r²SCAN+rVV10": 1.55, "PBEsol": 1.32, "LDA": 1.27, "RPBE": 1.36, "TASK": 1.88}, {"member": "ending in TiO₂", "r²SCAN+rVV10": 1.24, "PBEsol": 0.98, "LDA": 0.92, "RPBE": 1.04, "TASK": 1.5}], "agreement": {"margin": 0.05, "all methods": {"on_each_member's_sign": {"agree": 2, "disagree": 0}, "on_each_pair's_order": {"agree": 1, "disagree": 0}}, "PBEsol against r²SCAN+rVV10": {"on_each_member's_sign": {"agree": 2, "disagree": 0}, "on_each_pair's_order": {"agree": 1, "disagree": 0}, "mean_difference": -0.245, "mean_absolute_difference_as_percent_of_the_mean_size": 17.6, "mean_absolute_difference_in_changes_between_members_as_percent_of_their_mean_size": 9.7}, "LDA against r²SCAN+rVV10": {"on_each_member's_sign": {"agree": 2, "disagree": 0}, "on_each_pair's_order": {"agree": 1, "disagree": 0}, "mean_difference": -0.3, "mean_absolute_difference_as_percent_of_the_mean_size": 21.5, "mean_absolute_difference_in_changes_between_members_as_percent_of_their_mean_size": 12.9}, "RPBE against r²SCAN+rVV10": {"on_each_member's_sign": {"agree": 2, "disagree": 0}, "on_each_pair's_order": {"agree": 1, "disagree": 0}, "mean_difference": -0.195, "mean_absolute_difference_as_percent_of_the_mean_size": 14.0, "mean_absolute_difference_in_changes_between_members_as_percent_of_their_mean_size": 3.2}, "TASK against r²SCAN+rVV10": {"on_each_member's_sign": {"agree": 2, "disagree": 0}, "on_each_pair's_order": {"agree": 1, "disagree": 0}, "mean_difference": 0.295, "mean_absolute_difference_as_percent_of_the_mean_size": 21.1, "mean_absolute_difference_in_changes_between_members_as_percent_of_their_mean_size": 22.6}}}, {"quantity": "the upward polarisation in the film's middle, as a share of the bulk's at the same strain, after relaxing from the upward state", "methods_and_checks": ["Each is a shorted, periodic stack at 0 K, relaxed in r²SCAN+rVV10 in VASP from one domain, with interfaces that the learned potential PET-MAD proposed. The other methods are single points on that structure. The electrodes are strained onto the film, by amounts and in cells that can differ between members. An alloy is one ordered arrangement. A stack with an electrode of pure Fe, Co or Ni has collinear spin, and any other has no spin, even if it's magnetic. The barriers' changes on switching also miss our mark. Eight are a mean of 0.7 eV (130%) from measured ones, which is worse than guessing no change. SrRuO₃'s screening length on BaTiO₃ is 2.1 and 3.4 times two measured ones. An electrode twice as thick moved two stacks' changes by 0.05 eV (14 and 10%). Faces of nearly the same energy can have very different barriers, and the search can miss a lower one. Between HfO₂, Hf₀.₅Zr₀.₅O₂ and ZrO₂ on one electrode, beyond the usual shift between those films, 30% of the barriers differed by over 0.25 eV (14% of their mean), and the worst by 2.5 eV, which can reverse the change on switching. So such a difference may come from the face that was found, and not from the film or electrode."], "members": [{"member": "ending in PbO", "r²SCAN+rVV10": 0.96}, {"member": "ending in TiO₂", "r²SCAN+rVV10": 1.02}]}, {"quantity": "the top electrode's electron barrier with the polarisation pointing away from it, less that with it pointing towards it, in eV", "methods_and_checks": ["Each is a shorted, periodic stack at 0 K, relaxed in r²SCAN+rVV10 in VASP from one domain, with interfaces that the learned potential PET-MAD proposed. The other methods are single points on that structure. The electrodes are strained onto the film, by amounts and in cells that can differ between members. An alloy is one ordered arrangement. A stack with an electrode of pure Fe, Co or Ni has collinear spin, and any other has no spin, even if it's magnetic. A barrier is the distance from the Fermi level to the film's band edge, extrapolated to its outermost cations along the straight line of the electrostatic potential at its middle's atoms, whose slope is the field. In a polar (001) fluorite that line is fitted with a tail from each face, which falls to 31% a plane, so its field is the one that the middle would have without the faces' distortions. A cubic electrode on a perovskite starts from one registry in both polarities, and otherwise each polarity has its own lowest interfaces. A change in their bonding can outweigh the imperfect screening, and reverse the sign. The barriers' changes on switching also miss our mark. Eight are a mean of 0.7 eV (130%) from measured ones, which is worse than guessing no change. SrRuO₃'s screening length on BaTiO₃ is 2.1 and 3.4 times two measured ones. An electrode twice as thick moved two stacks' changes by 0.05 eV (14 and 10%). Faces of nearly the same energy can have very different barriers, and the search can miss a lower one. Between HfO₂, Hf₀.₅Zr₀.₅O₂ and ZrO₂ on one electrode, beyond the usual shift between those films, 30% of the barriers differed by over 0.25 eV (14% of their mean), and the worst by 2.5 eV, which can reverse the change on switching. So such a difference may come from the face that was found, and not from the film or electrode."], "members": [{"member": "ending in PbO", "r²SCAN+rVV10": 0.66, "PBEsol": 0.59, "LDA": 0.62, "RPBE": 0.64, "TASK": 0.83}, {"member": "ending in TiO₂", "r²SCAN+rVV10": -0.22, "PBEsol": -0.24, "LDA": -0.24, "RPBE": -0.22, "TASK": -0.16}], "agreement": {"margin": 0.05, "all methods": {"on_each_member's_sign": {"agree": 2, "disagree": 0}, "on_each_pair's_order": {"agree": 1, "disagree": 0}}, "PBEsol against r²SCAN+rVV10": {"on_each_member's_sign": {"agree": 2, "disagree": 0}, "on_each_pair's_order": {"agree": 1, "disagree": 0}, "mean_difference": -0.045, "mean_absolute_difference_as_percent_of_the_mean_size": 10.2, "mean_absolute_difference_in_changes_between_members_as_percent_of_their_mean_size": 5.7}, "LDA against r²SCAN+rVV10": {"on_each_member's_sign": {"agree": 2, "disagree": 0}, "on_each_pair's_order": {"agree": 1, "disagree": 0}, "mean_difference": -0.03, "mean_absolute_difference_as_percent_of_the_mean_size": 6.8, "mean_absolute_difference_in_changes_between_members_as_percent_of_their_mean_size": 2.3}, "RPBE against r²SCAN+rVV10": {"on_each_member's_sign": {"agree": 2, "disagree": 0}, "on_each_pair's_order": {"agree": 1, "disagree": 0}, "mean_difference": -0.01, "mean_absolute_difference_as_percent_of_the_mean_size": 2.3, "mean_absolute_difference_in_changes_between_members_as_percent_of_their_mean_size": 2.3}, "TASK against r²SCAN+rVV10": {"on_each_member's_sign": {"agree": 2, "disagree": 0}, "on_each_pair's_order": {"agree": 1, "disagree": 0}, "mean_difference": 0.115, "mean_absolute_difference_as_percent_of_the_mean_size": 26.1, "mean_absolute_difference_in_changes_between_members_as_percent_of_their_mean_size": 12.5}}}, {"quantity": "the top electrode's effective screening length, in Å", "methods_and_checks": ["Each is a shorted, periodic stack at 0 K, relaxed in r²SCAN+rVV10 in VASP from one domain, with interfaces that the learned potential PET-MAD proposed. The other methods are single points on that structure. The electrodes are strained onto the film, by amounts and in cells that can differ between members. An alloy is one ordered arrangement. A stack with an electrode of pure Fe, Co or Ni has collinear spin, and any other has no spin, even if it's magnetic. A barrier is the distance from the Fermi level to the film's band edge, extrapolated to its outermost cations along the straight line of the electrostatic potential at its middle's atoms, whose slope is the field. In a polar (001) fluorite that line is fitted with a tail from each face, which falls to 31% a plane, so its field is the one that the middle would have without the faces' distortions. The effective screening length is ε₀ times the barrier's change on switching, over the displacement field's. A cubic electrode on a perovskite starts from one registry in both polarities, and otherwise each polarity has its own lowest interfaces. A change in their bonding can outweigh the imperfect screening, and reverse the sign. The barriers' changes on switching also miss our mark. Eight are a mean of 0.7 eV (130%) from measured ones, which is worse than guessing no change. SrRuO₃'s screening length on BaTiO₃ is 2.1 and 3.4 times two measured ones. An electrode twice as thick moved two stacks' changes by 0.05 eV (14 and 10%). Faces of nearly the same energy can have very different barriers, and the search can miss a lower one. Between HfO₂, Hf₀.₅Zr₀.₅O₂ and ZrO₂ on one electrode, beyond the usual shift between those films, 30% of the barriers differed by over 0.25 eV (14% of their mean), and the worst by 2.5 eV, which can reverse the change on switching. So such a difference may come from the face that was found, and not from the film or electrode."], "members": [{"member": "ending in PbO", "r²SCAN+rVV10": 0.028}, {"member": "ending in TiO₂", "r²SCAN+rVV10": -0.009}]}, {"quantity": "the field along the polarisation, in MV/cm", "methods_and_checks": ["Each is a shorted, periodic stack at 0 K, relaxed in r²SCAN+rVV10 in VASP from one domain, with interfaces that the learned potential PET-MAD proposed. The other methods are single points on that structure. The electrodes are strained onto the film, by amounts and in cells that can differ between members. An alloy is one ordered arrangement. A stack with an electrode of pure Fe, Co or Ni has collinear spin, and any other has no spin, even if it's magnetic. A barrier is the distance from the Fermi level to the film's band edge, extrapolated to its outermost cations along the straight line of the electrostatic potential at its middle's atoms, whose slope is the field. In a polar (001) fluorite that line is fitted with a tail from each face, which falls to 31% a plane, so its field is the one that the middle would have without the faces' distortions. A cubic electrode on a perovskite starts from one registry in both polarities, and otherwise each polarity has its own lowest interfaces. A change in their bonding can outweigh the imperfect screening, and reverse the sign. The barriers' changes on switching also miss our mark. Eight are a mean of 0.7 eV (130%) from measured ones, which is worse than guessing no change. SrRuO₃'s screening length on BaTiO₃ is 2.1 and 3.4 times two measured ones. An electrode twice as thick moved two stacks' changes by 0.05 eV (14 and 10%). Faces of nearly the same energy can have very different barriers, and the search can miss a lower one. Between HfO₂, Hf₀.₅Zr₀.₅O₂ and ZrO₂ on one electrode, beyond the usual shift between those films, 30% of the barriers differed by over 0.25 eV (14% of their mean), and the worst by 2.5 eV, which can reverse the change on switching. So such a difference may come from the face that was found, and not from the film or electrode."], "members": [{"member": "ending in PbO", "r²SCAN+rVV10": -1.86, "PBEsol": -1.68, "LDA": -1.75, "RPBE": -1.8, "TASK": -2.35}, {"member": "ending in TiO₂", "r²SCAN+rVV10": 0.61, "PBEsol": 0.67, "LDA": 0.67, "RPBE": 0.62, "TASK": 0.45}], "agreement": {"margin": 0.3, "all methods": {"on_each_member's_sign": {"agree": 2, "disagree": 0}, "on_each_pair's_order": {"agree": 1, "disagree": 0}}, "PBEsol against r²SCAN+rVV10": {"on_each_member's_sign": {"agree": 2, "disagree": 0}, "on_each_pair's_order": {"agree": 1, "disagree": 0}, "mean_difference": 0.12, "mean_absolute_difference_as_percent_of_the_mean_size": 9.7, "mean_absolute_difference_in_changes_between_members_as_percent_of_their_mean_size": 4.9}, "LDA against r²SCAN+rVV10": {"on_each_member's_sign": {"agree": 2, "disagree": 0}, "on_each_pair's_order": {"agree": 1, "disagree": 0}, "mean_difference": 0.085, "mean_absolute_difference_as_percent_of_the_mean_size": 6.9, "mean_absolute_difference_in_changes_between_members_as_percent_of_their_mean_size": 2.0}, "RPBE against r²SCAN+rVV10": {"on_each_member's_sign": {"agree": 2, "disagree": 0}, "on_each_pair's_order": {"agree": 1, "disagree": 0}, "mean_difference": 0.035, "mean_absolute_difference_as_percent_of_the_mean_size": 2.8, "mean_absolute_difference_in_changes_between_members_as_percent_of_their_mean_size": 2.0}, "TASK against r²SCAN+rVV10": {"on_each_member's_sign": {"agree": 2, "disagree": 0}, "on_each_pair's_order": {"agree": 1, "disagree": 0}, "mean_difference": -0.325, "mean_absolute_difference_as_percent_of_the_mean_size": 26.3, "mean_absolute_difference_in_changes_between_members_as_percent_of_their_mean_size": 13.4}}}]}